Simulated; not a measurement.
{"subject": "A step of wet etching: the Hf–N bond of Hf(OH)₃–NH₂, attacked in water by OH⁻, with 3 further water molecules", "context": "The cluster is a free molecule that stands for one site of the oxidised surface of a nitride of Hf, with no lattice to hold it. A metal starts with at most four neighbours here, fewer than it has in many solids, and so may react far more easily than its film. Its levels include its uptake of water, which is taken to be fast, so they aren't like for like with a nonmetal's. It can take up only the case's own few waters, which it shares with any second metal, so it may still have too few. The etchant is met in TMAH, KOH and ammonia baths. Clusters and etchants are crossed systematically, so this needn't be a workable etch, and one step's rate isn't a film's etch rate.", "cluster_smiles": "[OH][Hf:1]([OH])([OH])[NH2:2]", "etchant_smiles": "[OH-:3]", "numbered_atoms": "1 is the centre, 2 leaves it, and 3 or an atom like it attacks. Protons on N, O, S and halogens are free to move, so the names are of the starting forms.", "total_charge": -1, "method": {"search": "A learned potential (OrbMol-v2), with a correction for the solvent that we fitted to DFT, searched at random for the complexes, intermediates and saddles, with protons passing directly or by way of the other molecules. It kept only paths on which the named etchant breaks the named bond, though a water may bind the centre too, and which leave the cluster's other bonds whole. So an attack by another of the molecules, on another bond or on a capping group may be faster. Most of that search ran on a quicker network that we taught to copy the potential, which then refined the lowest. A second search tried more of the waters on each metal, and other ways of sharing them and their protons, at the minima and saddles of the likelier paths, and a third did so again at those that then seemed to decide the barrier. DFT converged those that seemed clearly lower, and ωB97M-V chose among them. B3LYP-D4 binds each of a metal's ligands about 10 kJ/mol more weakly than ωB97M-V. That, and its liking for H₃O⁺, were then allowed for in choosing those forms, the paths and the side wells. All structures are closed shells, so no path by way of radicals, or of the solid's own electrons and holes, was searched.", "structures_and_vibrations": "B3LYP-D4 in PySCF, in a C-PCM continuum of water with SMD's radii (but at least 2 Å for metals), then converged the lowest candidates, followed each saddle downhill to both its ends by relaxations in short steps, and gave the vibrations, by differences of its forces. Its basis is def2-SVP on H to F, and def2-TZVP on heavier atoms without the main groups' f functions, with diffuse functions on N, chalcogens and halogens. Every structure, vibration and energy here is from DFT or beyond. ", "energies": "Final energies are single points by PySCF, in the def2-TZVPD basis with density fitting, in SMD's continuum of water at 25 °C, with SMD18's radii for Br and I and at least 2 Å for each metal. Elements past Kr have def2's scalar-relativistic core potentials, and there is no other relativity, no spin–orbit coupling and no counterpoise correction. The second continuum is C-PCM, with 1.2 times the van der Waals radii (1.32 Å for H, and at least 2.4 Å for metals) and no surface tensions. The values in a vacuum are on the same structures. There most ions with two or more negative charges don't bind their last electrons, which only the basis holds in. CCSD(T) is a composite estimate of its basis limit in a vacuum, with ωB97M-V's solvation energy added: Hartree–Fock in quadruple zeta, MP2's correlation extrapolated from triple and quadruple zeta (both by PySCF), and Psi4's DLPNO-CCSD(T) less its local MP2 in triple zeta, with its normal cut-offs, but for a tight one on pairs and looser ones on triples. The bases are jun-cc-pV(n+d)Z for H, B to F and Al to Cl, cc-pwCVnZ for the d block, and aug-cc-pwCVnZ less its highest diffuse shell for the heavier p block, with core potentials from Cu on. The d block's outer cores and the heavier p block's d shells are correlated, and other cores are frozen. On 14 small reactions of ours, the local approximation was 0.014 eV (0.6% of their mean size) from canonical CCSD(T) on average, and at most 0.04 eV (3%), and bound every complex a little too weakly.", "charges_and_bond_orders": "Charges, Wiberg's bond orders (both in intrinsic atomic orbitals) and frontier levels are ωB97M-V's in SMD. Atoms are numbered by their lines in that point's own structure, and angles are in degrees.", "free_energies": "A free energy adds to each method's energy the zero-point and thermal terms of a rigid rotor and harmonic oscillator, with Grimme's free-rotor entropy for soft modes, at 1 mol/L. Each state is the lowest arrangement that was found for it, with no symmetry number or entropy of conformers, so values are for one bond. Changes of conformer and of hydrogen bonds, the moves of protons away from an intermediate's centre or within the reactants' and products' complexes, and a metal's uptake of water are all taken to be fast.", "barriers_and_rates": "The barrier is the largest rise in free energy along the path, from the separate reactants, their complex, or any intermediate that is reached before that rise's top. B3LYP-D4, with estimated thermal terms, judges which minima off the path are so reached. But where such a minimum seemed deep enough to raise the barrier, and its way in lay within about 30 kJ/mol of that top, ωB97M-V at 25 °C settles it for all methods. Every method's barrier is along the path that is lowest by ωB97M-V, which needn't be its own lowest. Rates are Eyring's, with no tunnelling or recrossing. The continuum is that of pure water at 25 °C at every temperature, which is a rough stand-in for a hot or concentrated bath, and its own entropy is counted in the energy. Bringing molecules together costs a gas's entropy here, so a barrier from the separate reactants probably grows too fast with temperature, by roughly 15 kJ/mol in 100 K, and these rates give no reliable activation energy."}, "known_errors": "These calculations missed their check against measurements, in every method. On 31 measured rates of molecules in water, ωB97M-V's barriers are 13 kJ/mol (17%) off on average, which is over a hundredfold in rate. It orders 49 of 53 clearly different pairs of molecules' rates rightly, but its differences are about as far off as the measured ones are large. Against 19 etch rates of Si, Ge and their compounds, each taken as one site's barrier, it's 27 kJ/mol (30%) off, and orders only 16 of 21 clear pairs rightly, so it doesn't predict selectivities. Its 22 activation energies are 30 kJ/mol (51%) too low on average. No molecule tested an oxidation, fluoride's attack on Si, or any bond of Si or Ge but Si–O, and nothing tested HfO₂, ZrO₂, a low-k film or any III–V compound but AlN. For metals, ωB97M-V's barriers are 15 kJ/mol (29%) too low on average for eight exchanges on dissolved Al and Ga. Against nine etch rates of metals' oxides they are 44 (54%) too low, and order only 8 of 14 clear pairs rightly. Water's own path also runs in such a bath, so a barrier above water's doesn't mean that this etchant slows the step. In our own tests, three new searches in place of the one, with an earlier and less thorough way of following them up, moved 102 barriers by 4 kJ/mol (6%) on average, 13 of them by over 10, and by at most 26. Converging and vibrating the structures again in a triple-zeta basis on every atom moved 21 smaller cases' barriers by 1.2 kJ/mol (1.4%) on average, and by at most 4. The forces leave out the grid's response. Adding it, on a finer grid, moved 34 structures' free energies by 0.3 kJ/mol on average (0.4% of a typical barrier), and by at most 3.", "separate_reactants": {"about": "The zero of every level is the cluster alone at 1 mol/L, and the etchant together with its waters at 1 mol/L, each in the continuum. Its metal has taken up no more water there, so the other levels include any that it then binds.", "cluster": {"centre": "Hf2", "centre's_charge": 1.83, "centre's_neighbours": [{"atoms": "Hf2–N1", "group": "NH₂, which leaves", "length_ang": 2.054, "bond_order": 0.94, "charge": -1.02, "hydrogen_bonds_accepted": 0}, {"atoms": "Hf2–O3", "group": "OH", "length_ang": 1.99, "bond_order": 0.88, "charge": -0.87, "hydrogen_bonds_accepted": 0, "angle_from_the_leaving_atom": 107}, {"atoms": "Hf2–O4", "group": "OH", "length_ang": 1.997, "bond_order": 0.85, "charge": -0.88, "hydrogen_bonds_accepted": 0, "angle_from_the_leaving_atom": 110}, {"atoms": "Hf2–O5", "group": "OH", "length_ang": 1.996, "bond_order": 0.87, "charge": -0.88, "hydrogen_bonds_accepted": 0, "angle_from_the_leaving_atom": 108}], "highest_filled_eV": -9.414, "lowest_empty_eV": 0.663}, "etchant_with_its_waters": {"molecules": "OH⁻ + 3 H₂O", "highest_filled_eV": -9.85}}, "mechanism": "hydrolysis, in which the metal's uptake of water isn't counted as a step of its own", "lowest_path_found": [{"point": "the reactants' complex", "molecules": "HfH₈NO₅⁻ + 2 H₂O", "free_energy_at_25_C_kJ_per_mol": {"ωB97M-V": -149.6, "PBE0-D3(BJ)": -128.6, "r²SCAN-D4": -143.2, "LC-ωPBE-D3(BJ)": -144.7, "CCSD(T)": -149.7, "ωB97M-V in C-PCM": -169.1}, "energy_without_thermal_terms_by_ωB97M-V_kJ_per_mol": -228.6, "centre": "Hf2", "centre's_charge": 1.65, "centre's_neighbours": [{"atoms": "Hf2–N5", "group": "NH₃, which leaves", "length_ang": 2.424, "bond_order": 0.31, "charge": -0.8, "hydrogen_bonds_accepted": 0}, {"atoms": "Hf2–O1", "group": "OH", "length_ang": 2.077, "bond_order": 0.69, "charge": -0.87, "hydrogen_bonds_accepted": 1, "angle_from_the_leaving_atom": 176}, {"atoms": "Hf2–O3", "group": "OH", "length_ang": 2.075, "bond_order": 0.7, "charge": -0.93, "hydrogen_bonds_accepted": 0, "angle_from_the_leaving_atom": 87}, {"atoms": "Hf2–O4", "group": "OH", "length_ang": 2.124, "bond_order": 0.58, "charge": -0.9, "hydrogen_bonds_accepted": 1, "angle_from_the_leaving_atom": 84}, {"atoms": "Hf2–O6", "group": "OH", "length_ang": 2.062, "bond_order": 0.74, "charge": -0.92, "hydrogen_bonds_accepted": 0, "angle_from_the_leaving_atom": 82}, {"atoms": "Hf2–O7", "group": "OH", "length_ang": 2.08, "bond_order": 0.69, "charge": -0.94, "hydrogen_bonds_accepted": 0, "angle_from_the_leaving_atom": 86}], "imaginary_modes_counted_as_real_per_cm": ["6i"]}, {"point": "saddle 1", "what": "Between the two ends of its descents, Hf2–N5 breaks.", "unstable_mode_per_cm": "98i", "that_mode_mostly_changes": ["Hf2–N5"], "free_energy_at_25_C_kJ_per_mol": {"ωB97M-V": -102.6, "PBE0-D3(BJ)": -84.6, "r²SCAN-D4": -100.1, "LC-ωPBE-D3(BJ)": -95.2, "CCSD(T)": -99.6, "ωB97M-V in C-PCM": -118.8}, "energy_without_thermal_terms_by_ωB97M-V_kJ_per_mol": -188.0, "centre": "Hf2", "centre's_charge": 1.71, "centre's_neighbours": [{"atoms": "Hf2–N5", "group": "NH₃, which leaves", "length_ang": 3.074, "bond_order": 0.09, "charge": -0.84, "hydrogen_bonds_accepted": 1}, {"atoms": "Hf2–O1", "group": "OH", "length_ang": 2.087, "bond_order": 0.64, "charge": -0.9, "hydrogen_bonds_accepted": 1, "angle_from_the_leaving_atom": 75}, {"atoms": "Hf2–O3", "group": "OH", "length_ang": 2.105, "bond_order": 0.63, "charge": -0.9, "hydrogen_bonds_accepted": 1, "angle_from_the_leaving_atom": 98}, {"atoms": "Hf2–O4", "group": "OH", "length_ang": 2.084, "bond_order": 0.67, "charge": -0.94, "hydrogen_bonds_accepted": 0, "angle_from_the_leaving_atom": 71}, {"atoms": "Hf2–O6", "group": "OH", "length_ang": 2.038, "bond_order": 0.77, "charge": -0.91, "hydrogen_bonds_accepted": 0, "angle_from_the_leaving_atom": 74}, {"atoms": "Hf2–O7", "group": "OH", "length_ang": 2.016, "bond_order": 0.84, "charge": -0.88, "hydrogen_bonds_accepted": 0, "angle_from_the_leaving_atom": 168}]}, {"point": "the products' complex", "molecules": "HfH₇O₆⁻ + NH₃ + H₂O", "free_energy_at_25_C_kJ_per_mol": {"ωB97M-V": -135.1, "PBE0-D3(BJ)": -114.3, "r²SCAN-D4": -131.7, "LC-ωPBE-D3(BJ)": -128.9, "CCSD(T)": -132.9, "ωB97M-V in C-PCM": -154.5}, "energy_without_thermal_terms_by_ωB97M-V_kJ_per_mol": -214.3, "centre": "Hf2", "centre's_charge": 1.65, "centre's_neighbours": [{"atoms": "Hf2–N5", "group": "NH₃, which leaves", "length_ang": 4.232, "bond_order": 0, "charge": -0.82, "hydrogen_bonds_accepted": 1}, {"atoms": "Hf2–O1", "group": "OH", "length_ang": 2.082, "bond_order": 0.68, "charge": -0.95, "hydrogen_bonds_accepted": 0}, {"atoms": "Hf2–O3", "group": "OH", "length_ang": 2.069, "bond_order": 0.72, "charge": -0.93, "hydrogen_bonds_accepted": 0}, {"atoms": "Hf2–O4", "group": "OH", "length_ang": 2.145, "bond_order": 0.56, "charge": -0.91, "hydrogen_bonds_accepted": 1}, {"atoms": "Hf2–O6", "group": "OH", "length_ang": 2.054, "bond_order": 0.75, "charge": -0.92, "hydrogen_bonds_accepted": 0}, {"atoms": "Hf2–O7", "group": "OH", "length_ang": 2.081, "bond_order": 0.69, "charge": -0.94, "hydrogen_bonds_accepted": 0}, {"atoms": "Hf2–O9", "group": "OH₂", "length_ang": 2.322, "bond_order": 0.32, "charge": -0.76, "hydrogen_bonds_accepted": 0}]}], "barrier": {"at_25_C_kJ_per_mol": {"ωB97M-V": 47.0, "PBE0-D3(BJ)": 44.0, "r²SCAN-D4": 43.0, "LC-ωPBE-D3(BJ)": 49.5, "CCSD(T)": 50.1, "ωB97M-V in C-PCM": 50.3}, "range_over_the_methods_kJ_per_mol": 7.3, "that_range_as_percent_of_ωB97M-V's_barrier": 16, "by_ωB97M-V_it_runs": "from the reactants' complex to saddle 1", "its_parts_by_ωB97M-V_kJ_per_mol": {"energy_in_a_vacuum": -12.5, "the_continuum": 53.0, "zero_point_energy": 1.5, "thermal_enthalpy": -3.1, "minus_T_times_entropy": 8.1}, "the_same_rise_by_the_structures'_B3LYP-D4_kJ_per_mol": 42.5}, "rates": [{"celsius": 25, "barrier_by_ωB97M-V_kJ_per_mol": 47.0, "log10_of_the_rate_per_second_with_1_mol_per_L_of_etchant": {"ωB97M-V": 4.6, "PBE0-D3(BJ)": 5.1, "r²SCAN-D4": 5.3, "LC-ωPBE-D3(BJ)": 4.1, "CCSD(T)": 4.0, "ωB97M-V in C-PCM": 4.0}}, {"celsius": 80, "barrier_by_ωB97M-V_kJ_per_mol": 48.3, "log10_of_the_rate_per_second_with_1_mol_per_L_of_etchant": {"ωB97M-V": 5.7, "PBE0-D3(BJ)": 6.2, "r²SCAN-D4": 6.3, "LC-ωPBE-D3(BJ)": 5.4, "CCSD(T)": 5.3, "ωB97M-V in C-PCM": 5.2}}], "net_reaction": {"about": "That bond's reaction with the neutral reagent, between separate molecules in the continuum with no explicit water, each at 1 mol/L but for water, which is pure. Against eight measured equilibria, ωB97M-V's net reactions are 28 kJ/mol (109%) too favourable for the four in which HF replaces a borate's OH, and 6 (47%) off on average for the rest.", "smiles": "O + [NH2][Hf]([OH])([OH])[OH] >> N + [OH][Hf]([OH])([OH])[OH]", "free_energy_at_25_C_kJ_per_mol": {"ωB97M-V": -71.0, "PBE0-D3(BJ)": -68.7, "r²SCAN-D4": -73.1, "LC-ωPBE-D3(BJ)": -71.9, "CCSD(T)": -71.5, "ωB97M-V in C-PCM": -69.5}, "energy_without_thermal_terms_by_ωB97M-V_kJ_per_mol": -62.8}, "starts_in_the_search": 10255, "series": ["M(OH)₃–NH₂, in which what changes is the element M", "Hf(OH)₃–NH₂ with each etchant"], "structures_ang": {"the separate cluster": ["N 1.105 -0.225 -1.307", "Hf -0.264 0.081 0.194", "O -0.739 -1.718 0.900", "O 0.522 1.240 1.619", "O -1.797 1.097 -0.579", "H 1.235 0.368 -2.128", "H 1.769 -0.999 -1.350", "H -0.648 -2.032 1.810", "H 1.457 1.468 1.714", "H -2.638 0.719 -0.873"], "the reactants' complex": ["O -0.081 -2.214 -0.019", "Hf 0.658 -0.356 0.541", "O -1.174 0.214 1.331", "O 0.045 0.787 -1.141", "N 1.528 1.762 1.337", "O 1.411 -1.007 2.347", "O 2.480 -0.588 -0.436", "O -2.563 -2.094 -1.184", "O -2.453 0.616 -1.970", "H 0.501 -2.826 -0.493", "H -1.851 0.651 0.798", "H 0.680 0.938 -1.854", "H 1.388 2.511 0.654", "H 2.532 1.729 1.531", "H 1.930 -0.515 2.995", "H 2.643 -0.293 -1.341", "H -1.500 0.729 -1.664", "H -1.670 -2.170 -0.762", "H -2.608 -1.154 -1.465", "H -2.971 1.208 -1.406", "H 1.076 2.071 2.202"], "saddle 1": ["O 1.081 1.000 -1.075", "Hf 0.424 0.912 0.904", "O -1.404 1.631 0.146", "O 2.235 -0.056 1.262", "N 0.225 -1.976 -0.130", "O -0.579 -0.133 2.337", "O 0.885 2.648 1.820", "O -0.676 0.186 -2.995", "O -2.349 -0.752 -0.790", "H 1.960 0.638 -1.255", "H -1.383 2.195 -0.639", "H 2.389 -0.438 2.137", "H 1.143 -1.787 0.283", "H -0.136 -2.806 0.345", "H -0.901 -1.040 2.267", "H 1.766 2.762 2.203", "H -2.180 0.163 -0.447", "H -0.002 0.498 -2.336", "H -1.373 -0.191 -2.422", "H -1.523 -1.209 -0.514", "H 0.398 -2.244 -1.102"], "the products' complex": ["O -2.639 0.546 0.046", "Hf -0.963 -0.138 -0.983", "O -1.344 -2.138 -0.613", "O -0.358 1.918 -0.898", "N 2.236 -1.792 1.239", "O -1.883 -0.151 -2.819", "O 0.894 -0.525 -1.840", "O 0.361 2.427 1.587", "O 0.015 -0.283 1.117", "H -2.808 1.487 0.183", "H -1.087 -2.588 0.202", "H 0.408 2.145 -1.444", "H 3.043 -1.322 0.822", "H 2.517 -2.081 2.179", "H -2.826 0.053 -2.884", "H 1.588 0.139 -1.946", "H 0.871 -0.834 1.186", "H 0.061 2.348 0.628", "H -0.387 2.827 2.056", "H 0.212 0.611 1.481", "H 2.087 -2.649 0.700"]}, "run_times": ["search by a learned potential (OrbMol-v2) plus a model of solvation, 7 runs (10 to 21 atoms): 53 to 1,264 s each on 16 vCPUs (AMD EPYC, Intel Xeon).", "convergence of saddles, with the descents to their ends, by B3LYP-D4 in C-PCM water, in PySCF (21 atoms): 551 s on 8 vCPUs (AMD EPYC).", "relaxation of the lowest candidates by B3LYP-D4 in C-PCM water, in PySCF, 2 runs (21 atoms): 337 to 356 s each on 8 vCPUs (AMD EPYC, Intel Xeon).", "vibrations by B3LYP-D4 in C-PCM water, in PySCF, 3 runs (21 atoms): 533 to 633 s each on 16 vCPUs (AMD EPYC, Intel Xeon).", "def2-TZVPD single points in PySCF, in four functionals in SMD water, and in ωB97M-V also in C-PCM and a vacuum, 9 runs (3 to 21 atoms): 14 to 589 s each on 4 vCPUs (AMD EPYC, Intel Xeon).", "search by a learned potential (OrbMol-v2) plus a model of solvation, 4 runs (3 to 10 atoms): 10 to 290 s each on 4 vCPUs (AMD EPYC).", "relaxation of the lowest candidates by B3LYP-D4 in C-PCM water, in PySCF, 6 runs (3 to 11 atoms): 17 to 279 s each on 4 vCPUs (AMD EPYC, Intel Xeon).", "vibrations by B3LYP-D4 in C-PCM water, in PySCF, 6 runs (3 to 11 atoms): 7 to 259 s each on 4 vCPUs (AMD EPYC, Intel Xeon)."]}